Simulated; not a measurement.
{"material": "amorphous Y₆₂Mg₃₈ oxide", "family": "amorphous high-κ oxides", "design": {"base": "Y", "second": "Mg", "second_percent": 38, "third": null, "third_percent": 0, "fourth": null, "fourth_percent": 0, "nitrogen": 0}, "nominal_atomic_percent": {"Mg": 16.45, "O": 56.71, "Y": 26.84}, "method": "One cell of this glass, which learned potentials quenched from the melt and DFT then relaxed. One cell's values scatter about the glass's. Springs kept the hot anions from pairing. So fast a quench leaves more disorder than a real glass has, and the composition may really crystallise or unmix. VASP then calculated the cells in r²SCAN+rVV10 at one k-point, without spin. A cell counts as relaxed if no force is over 0.15 eV/Å. A learned potential proposes how the ions follow a strain or a field, and directions in which it slides are pinned. That can leave one cell's modulus a fifth too high. The moduli are Voigt's averages, an upper bound. Neighbours are counted within 1.32 times the cation's usual distance to its three nearest anions, and their means are over the cations. The mean bond length averages each kind of bond's median. The formation energy is from the elements' crystals and molecules, whose runs had their own cutoff and k-meshes, with no correction. The electrons' responses are plain r²SCAN's. The spectrum is of independent electrons on a finer mesh, with the empty bands raised by HSE06's shift. Tauc's line is fitted where α is 30,000 to 200,000 per cm, and no gap is given where it ends well below the cells' lowest transitions. The index is at 633 nm, from ε∞ in a finite field, with that spectrum's dispersion.", "check_against_measurements": {"summary": "Against measurements on dense films and bulk glasses of oxides and oxynitrides, this method's mean error, and its root-mean-square error in a change, were: density 1% low and 5% (45 cases); Young's modulus 18% low and 21% (29 cases); index 1% high and 3% (34 cases); dielectric constant κ 3% low and 37% (76 cases); Tauc gap 13% low and 23% (31 cases, and 1 with no value). Over amorphous materials of all sorts, they were 1% high and 2% for 50 bond lengths, and 1% high and 13% for 53 coordination numbers. No formation energy or thermal conductivity was compared.", "properties": {"density": {"bar": "met", "least_change_taken_as_resolved": "12%"}, "Young's modulus": {"bar": "missed, with an error in a change of 21% (23% among films), against a bar of 11% and 64% for predicting no change", "least_change_taken_as_resolved": "26%"}, "refractive index": {"bar": "missed, with an error in a change of 4.1% among films, against a bar of 3.5% and 19% for predicting no change", "least_change_taken_as_resolved": "7%"}, "dielectric constant κ": {"bar": "missed, with an error in a change of 37% (45% among films), against a bar of 15% and 90% for predicting no change", "least_change_taken_as_resolved": "57%"}, "Tauc gap": {"bar": "missed, with an error in a change of 23%, against a bar of 9% and 39% for predicting no change", "least_change_taken_as_resolved": "26%"}, "mean bond length": {"bar": "missed, with an error in a change of 2.7% among films, against a bar of 2% and 22% for predicting no change", "least_change_taken_as_resolved": "4%"}, "mean coordination number": {"bar": "missed, with an error in a change of 13% (15% among films), against a bar of 10% and 69% for predicting no change", "least_change_taken_as_resolved": "17%"}}}, "atoms_in_the_cell": {"Mg": 16, "O": 55, "Y": 26}, "density_g_per_cm3": 4.535, "youngs_modulus_gpa": 109.127, "mean_coordination": 5.429, "mean_bond_length_angstrom": 2.19, "formation_energy_ev_per_atom": -3.456, "bulk_modulus_gpa": 94.795, "shear_modulus_gpa": 41.711, "failures": [], "structure_from_the_learned_potential": {"cubic_cell_side_angstrom": 10.955, "positions_angstrom": {"Mg": [[3.957, 1.628, 4.099], [6.442, 6.214, 9.826], [0.597, 3.615, 7.551], [1.328, 6.417, 8.074], [6.158, 3.728, 6.997], [10.56, 7.195, 5.991], [0.005, 9.501, 7.754], [9.717, 2.335, 2.068], [3.049, 9.251, 9.033], [9.983, 7.82, 2.852], [1.504, 1.766, 2.767], [9.046, 2.372, 10.105], [8.623, 10.405, 0.583], [6.927, 1.853, 1.022], [0.649, 1.595, 5.444], [7.104, 7.471, 1.782]], "O": [[0.552, 6.21, 9.959], [10.079, 6.374, 4.258], [8.683, 3.469, 3.504], [5.547, 5.187, 8.299], [3.674, 9.926, 6.99], [6.198, 3.094, 2.41], [1.48, 10.38, 8.755], [10.123, 2.661, 6.429], [0.253, 9.086, 3.92], [2.986, 7.301, 8.865], [3.358, 2.461, 2.396], [1.858, 2.312, 6.804], [3.783, 6.092, 5.629], [2.373, 2.112, 9.903], [5.203, 2.682, 10.754], [8.195, 0.621, 2.29], [10.323, 3.503, 9.111], [4.345, 10.808, 9.612], [3.267, 5.854, 2.525], [2.912, 4.639, 0.063], [5.799, 7.986, 9.079], [7.059, 10.626, 7.799], [3.08, 8.779, 3.878], [10.547, 1.666, 0.216], [5.615, 0.181, 1.118], [1.852, 0.278, 1.422], [10.676, 5.45, 7.015], [7.519, 8.81, 0.229], [9.824, 9.433, 9.361], [7.923, 0.602, 5.268], [8.916, 6.644, 1.595], [5.874, 8.117, 5.743], [0.8, 7.193, 1.648], [10.688, 10.82, 6.245], [0.492, 3.664, 1.899], [6.578, 6.209, 3.405], [8.404, 3.241, 0.698], [7.627, 2.73, 8.121], [1.037, 8.085, 6.882], [4.706, 2.358, 7.844], [10.376, 9.471, 1.121], [8.905, 8.03, 6.706], [7.869, 0.846, 10.372], [6.069, 5.745, 0.693], [8.346, 6.524, 9.389], [5.451, 8.477, 2.144], [7.803, 4.874, 6.11], [2.338, 4.677, 7.913], [5.434, 0.428, 4.314], [8.207, 8.765, 3.491], [10.716, 1.449, 3.599], [2.99, 8.869, 0.234], [1.22, 4.117, 4.718], [2.258, 0.765, 4.532], [5.048, 3.121, 5.245]], "Y": [[9.927, 7.475, 10.855], [7.722, 7.045, 5.06], [1.93, 9.63, 5.442], [2.905, 0.975, 8.029], [1.178, 5.393, 2.955], [6.518, 10.215, 2.879], [3.061, 4.062, 5.883], [7.9, 8.657, 8.575], [3.944, 3.886, 9.258], [4.522, 7.141, 3.8], [0.509, 10.829, 10.659], [8.876, 1.028, 7.096], [5.291, 9.183, 0.04], [1.732, 9.188, 2.224], [6.918, 2.386, 4.264], [6.143, 1.239, 9.161], [9.911, 4.276, 5.044], [4.58, 7.019, 7.404], [9.603, 10.616, 4.046], [3.699, 1.146, 0.57], [5.671, 10.232, 6.168], [2.387, 6.751, 0.036], [0.859, 3.57, 10.721], [4.526, 4.258, 1.62], [8.869, 4.842, 8.101], [7.773, 4.781, 1.97]]}}, "structure_relaxed_by_dft": {"cubic_cell_side_angstrom": 10.944, "positions_angstrom": {"Mg": [[3.957, 1.617, 4.085], [6.436, 6.217, 9.795], [0.592, 3.613, 7.539], [1.327, 6.399, 8.077], [6.16, 3.732, 6.986], [10.558, 7.184, 5.989], [0.0, 9.476, 7.752], [9.699, 2.328, 2.061], [3.041, 9.234, 9.008], [9.981, 7.81, 2.848], [1.492, 1.789, 2.783], [9.036, 2.36, 10.087], [8.635, 10.411, 0.573], [6.919, 1.851, 1.01], [0.643, 1.593, 5.45], [7.099, 7.47, 1.782]], "O": [[0.549, 6.221, 9.951], [10.077, 6.363, 4.257], [8.667, 3.477, 3.477], [5.544, 5.194, 8.273], [3.688, 9.891, 6.991], [6.189, 3.086, 2.396], [1.473, 10.37, 8.73], [10.104, 2.66, 6.43], [0.251, 9.075, 3.941], [2.997, 7.276, 8.872], [3.351, 2.476, 2.402], [1.847, 2.303, 6.813], [3.778, 6.063, 5.624], [2.378, 2.1, 9.901], [5.198, 2.684, 10.739], [8.195, 0.624, 2.283], [10.316, 3.493, 9.102], [4.339, 10.806, 9.605], [3.265, 5.87, 2.507], [2.897, 4.629, 0.067], [5.793, 7.989, 9.064], [7.048, 10.619, 7.79], [3.066, 8.752, 3.894], [10.535, 1.641, 0.214], [5.604, 0.182, 1.118], [1.853, 0.293, 1.457], [10.671, 5.442, 6.999], [7.516, 8.816, 0.246], [9.816, 9.437, 9.362], [7.915, 0.608, 5.269], [8.903, 6.638, 1.593], [5.871, 8.107, 5.709], [0.794, 7.189, 1.66], [10.669, 10.807, 6.248], [0.484, 3.66, 1.905], [6.565, 6.194, 3.39], [8.399, 3.24, 0.681], [7.626, 2.726, 8.114], [1.046, 8.068, 6.888], [4.696, 2.374, 7.822], [10.37, 9.469, 1.14], [8.897, 8.022, 6.698], [7.852, 0.84, 10.353], [6.041, 5.748, 0.664], [8.34, 6.526, 9.374], [5.431, 8.465, 2.137], [7.803, 4.851, 6.086], [2.331, 4.663, 7.916], [5.434, 0.423, 4.297], [8.2, 8.745, 3.485], [10.693, 1.463, 3.614], [2.948, 8.888, 0.224], [1.232, 4.09, 4.711], [2.259, 0.766, 4.541], [5.048, 3.107, 5.229]], "Y": [[9.911, 7.479, 10.846], [7.726, 7.022, 5.039], [1.925, 9.629, 5.453], [2.907, 0.973, 8.03], [1.186, 5.388, 2.966], [6.515, 10.198, 2.864], [3.067, 4.028, 5.892], [7.893, 8.662, 8.572], [3.947, 3.899, 9.253], [4.523, 7.133, 3.805], [0.547, 10.802, 10.664], [8.871, 1.021, 7.101], [5.28, 9.176, 0.033], [1.727, 9.188, 2.244], [6.92, 2.391, 4.253], [6.134, 1.252, 9.143], [9.905, 4.251, 5.02], [4.566, 7.034, 7.382], [9.589, 10.605, 4.047], [3.695, 1.151, 0.578], [5.68, 10.224, 6.149], [2.382, 6.748, 0.057], [0.856, 3.558, 10.715], [4.522, 4.262, 1.618], [8.866, 4.835, 8.084], [7.756, 4.78, 1.945]]}}, "run_times": ["melt and quench on the learned potential PET-MAD-S 1.6 (with VASP's single points, to correct its pressure), 6 runs (97 atoms): 4,344 to 6,273 s each on 4 vCPUs (AMD EPYC).", "r²SCAN+rVV10 relaxation in VASP, 6 runs (97 atoms): 397 to 1,404 s each on 16 vCPUs (AMD EPYC, Intel Xeon).", "r²SCAN response to a field in VASP, 4 runs (97 atoms): 1,897 to 2,351 s each on 16 vCPUs (AMD EPYC).", "r²SCAN+rVV10 force constants in VASP, 4 runs (97 atoms): 559 to 736 s each on 16 vCPUs (AMD EPYC).", "r²SCAN+rVV10 elastic constants in VASP, 6 runs (97 atoms): 929 to 1,913 s each on 16 vCPUs (AMD EPYC).", "HSE06 levels in VASP, 4 runs (97 atoms): 288 to 474 s each on 16 vCPUs (AMD EPYC).", "r²SCAN optical spectrum in VASP, 4 runs (97 atoms): 570 to 1,049 s each on 16 vCPUs (AMD EPYC)."]}